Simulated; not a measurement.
{"formula": "Sc2CrVO6", "space_group": "R3", "property": "spontaneous polarisation and its reversal", "method": {"name": "r²SCAN+U (U = 1 eV on Cr and 1 eV on V), with a search for a non-polar structure from which the Berry phase could be followed, at 0 K", "program": "The DFT code, with our own scripts for that search", "known_error": "The search can miss a real ferroelectric, as in our tests it did NaNO₂, which reverses by turning its groups."}, "notes": ["The remaining notes are on the crystal's structure and ground state.", "In our tests on oxides, the gap in r²SCAN with a U missed measured ones by 0.5 eV on average, and was about as often too wide as too narrow.", "r²SCAN+U can choose the wrong magnetic order, or give one to a crystal that really has none."], "values": {"spontaneous_polarisation_μC_per_cm2": null, "switching_barrier_upper_bound_meV_per_atom": null, "polar_well_depth_upper_bound_meV_per_atom": null, "ideal_switching_field_upper_bound_MV_per_cm": null}, "structure": {"cell": {"a": 5.179, "c": 13.837}, "sites": [["Sc", "3a", 0, 0, 0], ["Sc", "3a", 0, 0, 0.4996], ["Cr", "3a", 0, 0, 0.7069], ["V", "3a", 0, 0, 0.2096], ["O", "9b", 0.0454, 0.6912, 0.7779], ["O", "9b", 0.0473, 0.3572, 0.2791]], "relaxed_in": "r²SCAN+U (U = 1 eV on Cr and 1 eV on V)", "starting_structure": "a calculated one from the Alexandria database"}, "ground_state": {"method": "r²SCAN+U", "program": "dft", "energy_above_hull_meV_per_atom": 36, "magnetic_order": "antiferromagnetic"}, "notes_on_the_results": {"notes": ["No polarisation is given. It would be the change from a non-polar structure that lies halfway between the crystal and a copy with its whole polarisation reversed. No such structure was found in the crystal's own cell that the atoms could reach by moving directly, without colliding. A non-polar structure that leads to no such copy may still lie nearby. Each atom is taken straight to a nearby place of its kind in the reversed copy, so routes on which a group turns far, and most on which layers slide, aren't tried. Nor are those in which spins turn over, or electrons hop between atoms."]}}